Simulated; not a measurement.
{"formula": "RuRh4Al5", "space_group": "P4/mmm", "property": "surface energy and work function", "of": {"face": "(1 0 0)", "terminations": ["Al (out of 5 Al), with RuRh4 at 1.49 Å beneath it as cut", "4 Al (out of 5 Al), with RuRh4 at 1.49 Å beneath it as cut"]}, "method": {"name": "r²SCAN on a slab", "program": "dft", "known_error": "In our r²SCAN tests, work functions were 0.2 eV too low on average and up to 0.7 (37 faces of 16 crystals), and five elements' mean surface energies within 21% of measurement; compounds' are untested."}, "notes": ["The surface stress is rough: in our test on one face of a metal, it went from 0.8 to 1.9 N/m with the mesh and the thickness.", "The cut shares one plane's atoms unevenly between the two sides, and a face that ends in a whole plane can have very different values.", "The cut breaks 36.1 Rh–Al (2.55 to 2.63 Å), 15.8 Al–Al (2.98 to 3.01 Å), 9.0 Rh–Rh (2.98 Å), 9.0 Ru–Al (2.54 Å) and 2.3 Ru–Ru (2.98 Å) bonds per nm², for the two new faces together.", "The slab's two sides differ, so its energy and stress are their means, and any pair of numbers is in the order of the terminations.", "The slab is bare and stoichiometric. A learned potential (PET-OMat) chose its cut and starting positions, from which r²SCAN relaxed it, with its middle held. A reconstruction may have been missed, and no other thickness was tried."], "values": {"mean_surface_energy_J_per_m2": 2.85, "work_function_eV": [4.22, 3.47], "mean_tensile_surface_stress_averaged_over_directions_N_per_m": 1.7, "outer_atoms_move_out_from_slab_middle_A": [{"Al": -0.22}, {"Al": -0.15}]}, "structure": {"cell": {"a": 2.981, "c": 14.854}, "sites": [["Ru", "1a", 0, 0, 0], ["Rh", "2g", 0, 0, 0.2012], ["Rh", "2g", 0, 0, 0.4003], ["Al", "1d", 0.5, 0.5, 0.5], ["Al", "2h", 0.5, 0.5, 0.0957], ["Al", "2h", 0.5, 0.5, 0.2981]], "relaxed_in": "r²SCAN", "starting_structure": "a calculated one from the Open Quantum Materials Database", "slab": {"atoms": 40, "thickness_A": 11.9, "surface_cell": {"a": 2.98, "b": 14.85, "gamma": 90.0}}}, "ground_state": {"method": "r²SCAN", "program": "dft", "energy_above_hull_meV_per_atom": 16, "magnetic_order": "none"}, "notes_on_the_results": {"notes": ["Another cut of this face gives 3.11 J/m², as the mean of its two sides."]}, "run_times": {"this_property": ["The learned potential PET-OMat, first guess at the structure, which DFT may not use (10 atoms): 9 s on 4 vCPUs (AMD EPYC).", "The learned potential PET-OMat, screening and relaxations of candidate slabs, 3 runs (at most 112 atoms): from 19 s (1 face) to 2.2 min (15 faces) on 16 vCPUs, summing to 3.3 min.", "r²SCAN relaxation in a fixed cell, 5 runs (cell with vacuum): from 8 s (10 atoms, 169 k-points, 4 steps) to 58 s (40 atoms, 39 k-points, 5 steps) on 16 vCPUs (AMD EPYC), summing to 2.7 min.", "r²SCAN single point, 8 runs: from 9 s (10 atoms, 1,805 k-points) to 79 s (40 atoms, 76 k-points, cell with vacuum) on 16 vCPUs, summing to 4.8 min.", "r²SCAN single point (10 atoms, 361 k-points, cell with vacuum): 24 s on 4 vCPUs (AMD EPYC).", "Together these used 2.9 vCPU-hours.", "These runs were for 5 cuts of its faces together."]}}